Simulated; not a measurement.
{"material": "amorphous SiO₂/largely crystalline HfO₂ with an oxide layer of 75% Po and 25% In", "family": "dipole layers between amorphous silica and largely crystalline hafnia", "design": {"dopant": "Po", "codopant": "In", "share": 25}, "added_cations_1e14_per_cm2": {"In": 1.81, "Po": 5.44}, "method": "Learned potentials made this structure. NEP89 quenched the two films, and PET-MAD relaxed them, and then, with every mass set to 25 u, melted the middle of the stack at 5000 K, held it at 3200 K for 4.5 ps, cooled it to 1400 K in 9 ps and then to 100 K, and relaxed it. r²SCAN at 500 eV (PAW, Γ point, dipole correction) then relaxed it for up to 12 steps, towards 0.12 eV/Å. Atoms tagged 0 stayed where the potentials put them, and those tagged 2 moved as one body. The undoped stacks' and crystalline oxides' values were calculated beforehand in the DFT code, with the same PAW files. A threshold shift is the vacuum step of a blank, which is the same stack with a layer of HfO₂, less this stack's.", "check_against_measurements": "This method missed its check: for six elements, differences between mean shifts were 0.32 V off, where 0.25 was allowed and predicting no change gives 0.44. That supports a large change's direction, and not its size. The other quantities are unchecked. No measured shift was compared for In. No measured shift was compared for Po.", "limits": "There is no silicon channel, gate metal or fixed charge, and the layer was put at the interface by hand. The potentials have no explicit long-range electrostatics. PET-MAD's energies favour large dipoles more than r²SCAN's do, so it probably exaggerates differences between layers. The slab's free faces can set its gap. The melt's height is fixed by an assumed volume for each oxide, which the added thickness mostly repeats.", "note": "This is one small glass. Its step scatters from glass to glass by 0.6 to 1.2 V, depending on the layer, so only the mean of many is a prediction. A state's shares are as the DFT code divides it among the atoms, and another division would give other shares.", "zero_of_the_shifts": "The blank only adds HfO₂ to HfO₂, which should shift nothing, yet its vacuum step lies 0.26 ± 0.05 V from that of the stack with no layer, for an unknown cause. So the zero of these shifts is unsure by about that much, and those from the blank were mostly more negative than the measured ones.", "threshold_shift_of_all_cells_V": {"mean": -0.716, "standard_error": 0.068, "cells": 125, "mean_from_the_stack_with_no_layer": -0.455}, "r2SCAN": {"vacuum_step_hafnia_less_silica_eV": -0.209, "slab_gap_eV": 3.201, "highest_filled_state_shares": {"O": 0.95, "Si": 0.0, "Hf": 0.04, "Po": 0.0, "In": 0.0}, "lowest_empty_state_shares": {"O": 0.49, "Si": 0.01, "Hf": 0.04, "Po": 0.46, "In": 0.01}, "threshold_shift_V": -1.375, "largest_force_left_eV_per_angstrom": 0.674, "dopants": {"In": {"effective_coordination_number": 5.37, "oxygen_bond_angstrom": 2.146, "share_of_its_oxygens_on_Si": 0.2, "share_of_its_oxygens_on_Hf": 0.7}, "Po": {"effective_coordination_number": 4.1, "oxygen_bond_angstrom": 2.125, "share_of_its_oxygens_on_Si": 0.24, "share_of_its_oxygens_on_Hf": 0.57}}, "Si_O_Si_bridges": 45, "oxygens_on_one_Si": 6, "O_O_bonds": 0}, "structure_from_the_learned_potentials": {"cell_angstrom": [10.5, 10.5, 29.0], "elements": "O O Si O O O O Si O O O Si O O O Si O Si Si O O O O O O O Si O Si Si O O O Si O O Si O Si O Si O O O O Si O O Si O Si O O O O Si O O Si O O Si Si O O Si Si O Si Si O O O Hf O Hf O Hf Hf Hf Hf Hf O O O O O Hf O O O O O O O Hf O Hf O Hf O Hf O O Hf O Hf O Hf O O O Hf O O O O Hf O O O O O Hf O Hf Hf O O O Hf O Hf O O O O Hf O Hf O O O O Po O Po O In Po O Po O Po O O O O O O In O O O O Po O", "tags": "01110110011110011111010011011001010100000110011000001100011110110000110111122212122222121112121122212221112212111122212212121121121111112222212111111111111111111111111", "positions_angstrom": [[8.967, 6.445, 8.063], [0.941, 1.396, 12.321], [1.13, 2.92, 12.836], [1.478, 7.258, 11.332], [9.405, 0.626, 7.949], [10.485, 3.761, 12.067], [9.148, 4.872, 10.174], [9.169, 3.607, 6.194], [5.308, 5.463, 5.235], [6.066, 0.895, 10.966], [7.206, 8.822, 12.579], [7.646, 7.47, 11.803], [1.975, 9.583, 11.985], [7.286, 8.563, 7.826], [1.901, 3.538, 7.476], [1.675, 0.504, 11.237], [7.764, 0.786, 12.943], [2.062, 4.39, 8.817], [9.724, 10.36, 9.343], [2.86, 9.23, 9.546], [4.008, 9.13, 7.316], [3.664, 4.682, 8.899], [6.119, 5.39, 7.668], [0.86, 5.498, 8.736], [4.023, 7.947, 11.608], [9.332, 9.67, 18.07], [3.455, 10.267, 8.311], [5.048, 6.74, 9.619], [2.578, 8.431, 10.974], [6.698, 5.622, 6.116], [3.082, 10.198, 5.154], [0.659, 0.324, 9.976], [2.336, 0.606, 7.487], [7.308, 9.932, 13.759], [7.866, 4.524, 5.769], [7.281, 1.025, 16.619], [9.377, 0.523, 6.322], [7.292, 7.122, 5.76], [1.704, 3.716, 5.873], [3.676, 7.601, 5.02], [1.979, 0.696, 5.892], [3.193, 0.996, 10.942], [6.312, 6.52, 11.944], [3.804, 6.419, 7.2], [4.608, 0.813, 8.834], [3.362, 3.858, 11.238], [8.547, 0.103, 10.433], [8.884, 2.026, 5.87], [8.414, 7.812, 8.737], [9.402, 3.874, 7.779], [4.685, 5.792, 8.391], [0.396, 0.261, 5.744], [2.034, 3.653, 10.252], [8.016, 6.17, 15.364], [2.661, 4.949, 5.31], [9.754, 5.168, 8.684], [0.123, 4.007, 5.512], [8.097, 4.418, 12.783], [7.645, 1.101, 11.347], [3.95, 5.327, 11.564], [7.777, 7.629, 10.199], [7.172, 8.71, 6.193], [8.983, 3.929, 11.494], [4.635, 3.001, 10.68], [8.358, 9.813, 5.824], [4.127, 9.036, 5.699], [3.829, 6.07, 5.617], [2.122, 2.226, 5.316], [4.879, 6.593, 11.228], [4.663, 1.415, 10.364], [5.762, 9.239, 5.527], [9.72, 8.783, 8.946], [2.214, 7.426, 14.619], [3.778, 3.179, 18.795], [3.887, 4.443, 20.387], [3.824, 9.44, 22.445], [0.322, 5.559, 23.925], [2.071, 1.604, 23.549], [3.848, 8.512, 18.384], [7.319, 4.196, 22.455], [5.657, 5.813, 19.81], [2.072, 6.856, 23.553], [9.062, 5.607, 21.974], [7.324, 8.004, 23.98], [9.06, 0.356, 21.962], [0.322, 8.002, 23.976], [9.435, 6.885, 18.139], [0.321, 4.193, 22.451], [0.729, 0.604, 15.86], [7.355, 3.559, 15.615], [5.4, 9.777, 18.214], [5.574, 8.326, 22.164], [8.231, 2.57, 11.014], [2.071, 5.606, 21.97], [7.242, 6.929, 19.619], [0.423, 8.368, 18.569], [7.319, 2.751, 23.978], [7.321, 9.442, 22.446], [9.068, 3.08, 22.162], [8.883, 5.785, 19.857], [9.071, 8.326, 22.161], [0.32, 9.441, 22.447], [7.316, 0.309, 23.92], [0.319, 4.482, 20.352], [1.464, 5.979, 16.148], [3.252, 5.142, 16.017], [9.067, 1.606, 23.548], [5.57, 3.08, 22.164], [2.032, 0.57, 19.835], [5.573, 5.608, 21.972], [3.852, 9.649, 20.263], [0.29, 1.688, 19.96], [0.313, 3.352, 18.66], [1.97, 7.07, 17.866], [3.823, 0.306, 23.918], [2.073, 3.077, 22.159], [0.322, 2.75, 23.971], [9.044, 0.414, 19.78], [5.569, 0.357, 21.96], [3.822, 8.001, 23.976], [3.83, 9.23, 16.287], [2.072, 8.327, 22.161], [0.651, 4.151, 16.618], [5.573, 6.855, 23.558], [9.052, 6.958, 12.413], [1.816, 2.167, 15.985], [5.569, 1.602, 23.548], [7.344, 9.814, 20.359], [2.148, 4.459, 18.574], [0.313, 0.309, 23.918], [5.614, 0.46, 19.818], [5.274, 4.54, 18.177], [2.111, 5.904, 19.908], [0.292, 9.66, 20.274], [3.756, 1.684, 20.13], [7.232, 4.518, 20.375], [7.318, 5.56, 23.936], [9.07, 6.857, 23.557], [3.818, 2.749, 23.978], [3.822, 4.193, 22.452], [2.069, 0.354, 21.966], [9.369, 1.891, 17.885], [3.821, 5.559, 23.927], [0.417, 7.018, 20.056], [7.394, 2.787, 17.806], [7.392, 1.649, 19.634], [8.441, 7.783, 16.583], [2.073, 2.028, 18.102], [5.204, 0.516, 16.382], [0.395, 7.624, 13.26], [5.875, 10.051, 14.522], [8.926, 4.417, 14.701], [0.338, 5.874, 14.271], [3.906, 8.66, 14.374], [2.077, 9.626, 18.395], [3.651, 1.698, 15.676], [9.057, 4.349, 18.46], [10.428, 7.892, 16.137], [5.273, 1.878, 18.136], [8.497, 9.547, 14.823], [9.288, 0.422, 16.284], [0.86, 2.976, 14.387], [3.856, 6.994, 19.818], [5.181, 7.045, 17.551], [2.678, 3.373, 12.616], [5.229, 5.607, 16.146], [5.109, 7.092, 14.612]]}, "structure_after_r2SCAN": {"cell_angstrom": [10.5, 10.5, 29.0], "elements": "O O Si O O O O Si O O O Si O O O Si O Si Si O O O O O O O Si O Si Si O O O Si O O Si O Si O Si O O O O Si O O Si O Si O O O O Si O O Si O O Si Si O O Si Si O Si Si O O O Hf O Hf O Hf Hf Hf Hf Hf O O O O O Hf O O O O O O O Hf O Hf O Hf O Hf O O Hf O Hf O Hf O O O Hf O O O O Hf O O O O O Hf O Hf Hf O O O Hf O Hf O O O O Hf O Hf O O O O Po O Po O In Po O Po O Po O O O O O O In O O O O Po O", "tags": "01110110011110011111010011011001010100000110011000001100011110110000110111122212122222121112121122212221112212111122212212121121121111112222212111111111111111111111111", "positions_angstrom": [[8.967, 6.445, 8.063], [0.93, 1.33, 12.329], [0.948, 2.902, 12.709], [1.482, 7.232, 11.103], [9.405, 0.626, 7.949], [10.386, 3.652, 11.775], [9.042, 4.949, 10.116], [9.169, 3.607, 6.194], [5.308, 5.463, 5.235], [6.017, 0.872, 10.942], [7.163, 8.928, 12.504], [7.607, 7.511, 11.844], [1.958, 9.543, 11.925], [7.286, 8.563, 7.826], [1.901, 3.538, 7.476], [1.656, 0.469, 11.207], [7.826, 0.914, 12.792], [2.065, 4.394, 8.815], [9.721, 10.343, 9.316], [2.861, 9.26, 9.512], [4.008, 9.13, 7.316], [3.669, 4.678, 8.896], [6.119, 5.39, 7.668], [0.86, 5.498, 8.736], [3.998, 7.976, 11.584], [9.41, 9.998, 17.771], [3.455, 10.267, 8.311], [5.032, 6.721, 9.638], [2.548, 8.388, 10.88], [6.698, 5.622, 6.116], [3.082, 10.198, 5.154], [0.639, 0.324, 9.953], [2.336, 0.606, 7.487], [7.262, 10.115, 13.613], [7.866, 4.524, 5.769], [7.272, 1.29, 16.522], [9.377, 0.523, 6.322], [7.292, 7.122, 5.76], [1.704, 3.716, 5.873], [3.676, 7.601, 5.02], [1.979, 0.696, 5.892], [3.16, 0.997, 10.936], [6.275, 6.558, 11.961], [3.804, 6.419, 7.2], [4.608, 0.813, 8.834], [3.302, 3.869, 11.298], [8.522, 0.09, 10.372], [8.884, 2.026, 5.87], [8.414, 7.812, 8.737], [9.402, 3.874, 7.779], [4.685, 5.792, 8.391], [0.396, 0.261, 5.744], [2.038, 3.646, 10.243], [7.751, 6.242, 15.524], [2.661, 4.949, 5.31], [9.754, 5.168, 8.684], [0.123, 4.007, 5.512], [8.041, 4.364, 12.641], [7.603, 1.132, 11.203], [3.927, 5.326, 11.622], [7.843, 7.64, 10.243], [7.172, 8.71, 6.193], [8.857, 3.896, 11.324], [4.583, 2.997, 10.764], [8.358, 9.813, 5.824], [4.127, 9.036, 5.699], [3.829, 6.07, 5.617], [2.122, 2.226, 5.316], [4.837, 6.609, 11.249], [4.62, 1.426, 10.362], [5.762, 9.239, 5.527], [9.728, 8.775, 8.917], [2.183, 7.881, 14.602], [3.828, 3.698, 18.435], [3.914, 4.979, 20.013], [3.898, 9.99, 22.116], [0.397, 6.109, 23.596], [2.145, 2.154, 23.22], [3.891, 8.995, 18.096], [7.394, 4.746, 22.126], [5.765, 6.324, 19.404], [2.147, 7.406, 23.224], [9.136, 6.156, 21.645], [7.398, 8.554, 23.651], [9.134, 0.906, 21.633], [0.396, 8.552, 23.647], [9.805, 7.243, 17.723], [0.396, 4.743, 22.122], [0.736, 0.782, 15.757], [7.913, 3.402, 15.273], [5.462, 10.224, 17.935], [5.649, 8.876, 21.836], [8.079, 2.602, 10.738], [2.145, 6.155, 21.641], [7.418, 7.334, 18.871], [0.524, 8.886, 18.39], [7.394, 3.301, 23.649], [7.396, 9.992, 22.117], [9.143, 3.63, 21.833], [9.022, 6.229, 19.495], [9.145, 8.876, 21.832], [0.395, 9.991, 22.118], [7.39, 0.859, 23.591], [0.42, 5.008, 19.989], [1.554, 6.227, 16.031], [3.316, 5.452, 15.718], [9.142, 2.156, 23.219], [5.644, 3.63, 21.835], [2.122, 1.104, 19.556], [5.647, 6.158, 21.643], [3.917, 10.2, 19.96], [0.37, 2.204, 19.698], [0.359, 3.776, 18.365], [2.057, 7.602, 17.595], [3.898, 0.856, 23.59], [2.148, 3.627, 21.83], [0.396, 3.299, 23.642], [9.08, 0.901, 19.462], [5.643, 0.907, 21.631], [3.896, 8.551, 23.647], [3.832, 9.682, 16.054], [2.146, 8.876, 21.832], [0.661, 4.359, 16.294], [5.648, 7.405, 23.229], [8.894, 6.96, 12.672], [1.732, 2.424, 15.74], [5.644, 2.152, 23.22], [7.412, 10.299, 20.008], [2.174, 5.041, 18.12], [0.388, 0.859, 23.589], [5.666, 0.961, 19.5], [5.387, 4.984, 17.865], [2.209, 6.412, 19.582], [0.34, 10.208, 19.983], [3.822, 2.252, 19.815], [7.324, 5.105, 20.048], [7.393, 6.109, 23.607], [9.145, 7.407, 23.228], [3.893, 3.299, 23.649], [3.896, 4.743, 22.123], [2.143, 0.904, 21.637], [9.406, 2.248, 17.656], [3.896, 6.109, 23.598], [0.52, 7.542, 19.854], [7.455, 3.185, 17.474], [7.418, 2.182, 19.386], [8.41, 7.996, 16.426], [2.125, 2.501, 17.804], [5.204, 0.931, 16.09], [0.396, 7.694, 13.246], [5.801, 10.409, 14.261], [9.061, 4.783, 14.422], [0.804, 5.873, 13.95], [3.814, 9.082, 14.15], [2.145, 10.133, 18.153], [3.56, 2.01, 15.339], [9.112, 4.756, 18.145], [10.17, 7.801, 15.336], [5.263, 2.359, 17.766], [8.375, 9.769, 14.75], [9.23, 0.79, 16.003], [0.401, 3.011, 14.207], [3.964, 7.505, 19.527], [5.189, 7.458, 17.23], [2.503, 3.407, 12.642], [5.261, 6.044, 15.803], [5.058, 7.534, 14.363]]}, "run_times": ["melt and quench of 2 cells with the learned potential PET-MAD, 64 runs (167 atoms): 2,156 to 4,934 s each on 4 vCPUs (AMD EPYC, Intel Xeon).", "r²SCAN relaxation, 125 runs (167 atoms): 555 to 2,486 s each on 16 vCPUs (AMD EPYC, Intel Xeon).", "HSE06 single point, 4 runs (167 atoms): 668 to 1,699 s each on 16 vCPUs (AMD EPYC, Intel Xeon)."]}